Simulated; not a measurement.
{"formula": "HfGeTe4", "space_group": "Cmc2_1", "property": "Seebeck coefficient against doping and temperature", "of": {"carriers": "electrons"}, "method": {"name": "Boltzmann equation at a constant relaxation time, on HSE06's bands with spin–orbit coupling, as our own script fitted them to its levels and r²SCAN's", "program": "The DFT code and BoltzTraP2 26.3.1", "known_error": "In our tests on 16 doped crystals with gaps under 1 eV in r²SCAN, it missed 66 measured coefficients by 20 μV/K in the median, and nine in ten by under 70. Our checks add no k-points between the lines that a note describes, so a value can occasionally be off by several times what they show, above all where many bands cross near an edge, as in a supercell."}, "notes": ["Each mass is that of one parabolic band with as many electrons and the same conductivity or Seebeck coefficient. Those are of the electrons alone, and count the undoped crystal's own among them.", "The values without an axis are for grains of all orientations side by side.", "While one sign of carrier conducts, the coefficient depends on how the relaxation time changes with energy, and not on its length. The second set of values has scattering in proportion to the density of states, which in doped crystals missed measurements by more, nearly always falling short, and sometimes had the wrong sign.", "The highest power factor is sought among the dopings of 10¹⁷ to 10²¹ per cm³ that give the coefficient the carriers' own sign, and leave the Fermi level within 0.5 eV of the gap.", "Doping only moves the Fermi level in the static crystal's bands, which is crude at 10²¹ per cm³. Phonon drag and polarons are left out, and whether the crystal can be so doped or so heated isn't calculated.", "The remaining notes are on the crystal's structure and ground state.", "With spin–orbit coupling a gap in r²SCAN+rVV10 is usually too narrow, so it needn't be nearer the real one than the gap without."], "caution": "Some of these results are doubtful; see the notes after them.", "values": {"net_doping_per_cm3": [1e+18, 1e+19, 1e+20, 1e+21], "seebeck_coefficient_microvolt_per_K": {"300 K": [-455, -265, -121, -31], "600 K": [-568, -381, -200, -66], "900 K": [-180, -423, -255, -98]}, "seebeck_coefficient_with_scattering_by_density_of_states_microvolt_per_K": {"300 K": [-380, -186, -43, 5], "600 K": [-462, -288, -115, -6], "900 K": [104, -301, -170, -25]}, "seebeck_coefficient_by_axis_microvolt_per_K": {"a": {"300 K": [-467, -277, -135, -36], "600 K": [-588, -397, -215, -71], "900 K": [-286, -443, -267, -102]}, "b": {"300 K": [-446, -255, -107, -21], "600 K": [-548, -361, -180, -46], "900 K": [-130, -396, -231, -72]}, "c": {"300 K": [-447, -255, -109, -28], "600 K": [-549, -367, -188, -66], "900 K": [-65, -403, -248, -104]}}, "conductivity_over_relaxation_time_1e18_per_ohm_m_s": {"300 K": [0.066, 0.65, 5.5, 33], "600 K": [0.052, 0.51, 4.7, 30], "900 K": [0.12, 0.42, 3.8, 26]}, "conductivity_over_relaxation_time_by_axis_1e18_per_ohm_m_s": {"a": {"300 K": [0.086, 0.86, 8.0, 59], "600 K": [0.077, 0.76, 7.2, 54], "900 K": [0.17, 0.66, 6.2, 46]}, "b": {"300 K": [0.047, 0.46, 3.6, 15], "600 K": [0.033, 0.32, 2.8, 14], "900 K": [0.072, 0.24, 2.1, 12]}, "c": {"300 K": [0.065, 0.63, 4.9, 25], "600 K": [0.047, 0.45, 4.0, 23], "900 K": [0.12, 0.36, 3.2, 20]}}, "undoped_seebeck_coefficient_microvolt_per_K": {"300 K": 24, "600 K": -6, "900 K": -4}, "undoped_seebeck_coefficient_with_scattering_by_density_of_states_microvolt_per_K": {"300 K": 540, "600 K": 314, "900 K": 218}, "undoped_seebeck_coefficient_by_axis_microvolt_per_K": {"a": {"300 K": -290, "600 K": -207, "900 K": -120}, "b": {"300 K": -51, "600 K": 24, "900 K": 41}, "c": {"300 K": 315, "600 K": 169, "900 K": 104}}, "undoped_conductivity_over_relaxation_time_1e18_per_ohm_m_s": {"300 K": 5.6e-06, "600 K": 0.0078, "900 K": 0.11}, "undoped_conductivity_over_relaxation_time_by_axis_1e18_per_ohm_m_s": {"a": {"300 K": 5.8e-06, "600 K": 0.009, "900 K": 0.15}, "b": {"300 K": 3.8e-06, "600 K": 0.0051, "900 K": 0.071}, "c": {"300 K": 7.3e-06, "600 K": 0.0094, "900 K": 0.13}}, "undoped_carriers_of_each_sign_per_cm3": {"300 K": 40000000000000.0, "600 K": 7.1e+16, "900 K": 1.3e+18}, "fermi_level_above_the_conduction_band_bottom_eV": {"300 K": [-0.07, -0.01, 0.08, 0.29], "600 K": [-0.21, -0.09, 0.05, 0.27], "900 K": [-0.33, -0.2, -0.02, 0.23]}, "conductivity_mass_in_electron_masses": {"300 K": [0.43, 0.43, 0.51, 0.85], "600 K": [0.55, 0.55, 0.6, 0.93], "900 K": [0.7, 0.7, 0.74, 1.1]}, "seebeck_mass_in_electron_masses": {"300 K": [0.74, 0.77, 0.98, 1.0], "600 K": [0.96, 0.97, 1.0, 1.1], "900 K": [1.1, 1.1, 1.1, 1.2]}, "highest_power_factor_over_relaxation_time_1e10_W_per_m_K2_s": {"300 K": 8.1, "600 K": 20, "900 K": 31}, "doping_at_that_power_factor_per_cm3": {"300 K": 1e+20, "600 K": 2e+20, "900 K": 4e+20}, "seebeck_coefficient_at_that_power_factor_microvolt_per_K": {"300 K": -108, "600 K": -146, "900 K": -162}, "gap_of_these_bands_eV": 0.64}, "structure": {"cell": {"a": 3.996, "b": 16.154, "c": 11.028}, "sites": [["Hf", "4a", 0, 0.1531, 0], ["Ge", "4a", 0, 0.2716, 0.1893], ["Te", "4a", 0, 0.1208, 0.7276], ["Te", "4a", 0, 0.2231, 0.4237], ["Te", "4a", 0, 0.3982, 0.6869], ["Te", "4a", 0, 0.4805, 0.4696]], "relaxed_in": "r²SCAN+rVV10", "starting_structure": "a measured one from the Crystallography Open Database"}, "ground_state": {"method": "r²SCAN+rVV10", "program": "dft", "energy_above_hull_meV_per_atom": 0, "magnetic_order": "none"}, "notes_on_the_results": {"notes": ["The bands are r²SCAN's, corrected by a fit to HSE06's own levels at 36 k-points. Near the edges the fit misses a point that is left out of it by about 3 meV, on average.", "The bands have a gap of 0.64 eV, against a gap of 0.40 eV in r²SCAN with spin–orbit coupling. HSE06 was made self-consistent on a thin k-mesh, which can widen a narrow gap by about 0.05 eV.", "Within 0.3 eV of their bottom, the conduction bands have minima at the zone-boundary point k = (0, 0, 0.5) (one valley, shared by 2 bands), at the zone-boundary point k = (0, 1, 0) (one valley, 0.07 eV higher), at Γ (one valley, in one spin–orbit branch, 0.14 eV higher) and at the zone-boundary point k = (0, 1, 0) (one valley, 0.15 eV higher). Here k is in the reciprocal axes of the conventional cell. Valleys with a barrier of under 15 meV between them count as one. Where the coupling parts the spins, a valley that is named for a point may lie beside it. Where two bands cross, the interpolation can make the crossing look like a valley.", "The sums count the calculated bands' states within 1.2 eV of the band edges, with BoltzTraP2's limit on the Fermi function's argument (fd._FD_XMAX) set to 60. For the second set, our script finds the mean squared velocity at each energy in bins of 0.005 meV, on up to eight randomly shifted k-meshes.", "BoltzTraP2 interpolated the bands from 429 k-points that symmetry leaves distinct, and misses further points near the edges by about 1 meV. The crystal's lattice planes lie up to 11.0 Å apart, so each k-point near a band edge was put on a line of 12 across the zone, at right angles to those planes. As a check, the sums were repeated with lines of half as many, and with a Fourier series that is smoother from one line to the next, each time with other random shifts. That changes the given tables of Seebeck coefficients and conductivities by 5% or less, with a coefficient's size taken as at least 86 μV/K and at most 500.", "The undoped crystal's own electrons and holes change the coefficient by 10 μV/K or more up to 10¹⁹ per cm³ at 900 K, and the second set's often at heavier doping and lower temperature too. Those values hang on the gap, and on giving electrons and holes the same relaxation time.", "The undoped values hang on the gap, and the coefficient above all on the assumption that electrons and holes have the same relaxation time. At 600 and 900 K the two sets disagree even in its sign, so the bands alone don't settle it. At 300 and 600 K they hold only for a perfect crystal, since a real one's defects can outnumber so few carriers.", "The remaining notes are on the crystal's structure and ground state.", "In r²SCAN+rVV10, a gap as narrow as this crystal's is often half the real one, or less."]}, "run_times": {"this_property": ["r²SCAN single point, 2 runs (12 atoms): 15 s (24 k-points) and 18 s (120 k-points) on 4 vCPUs.", "r²SCAN single point with band energies, 2 runs (12 atoms, 81 k-points): 27 s (bands at 8 k-points) and 53 s (bands at 99 k-points) on 4 vCPUs.", "r²SCAN+SOC single point with band energies, 5 runs (12 atoms, 81 k-points): from 31 s (bands at 6 k-points) to 89 s (bands at 68 k-points) on 16 vCPUs (AMD EPYC), summing to 4.9 min.", "Gaussian-process model of a hybrid's correction to the bands, 3 runs: 1 to 2 s each on 4 vCPUs (Intel Xeon), summing to 5 s.", "HSE06+SOC single point with band energies, 3 runs (12 atoms, 10 k-points, light settings): from 2.7 min (bands at 9 k-points) to 2.9 min (bands at 12 k-points) on 32 vCPUs (AMD EPYC), summing to 8.4 min.", "r²SCAN+SOC single point with band energies, 4 runs (12 atoms, 81 k-points): from 3.3 min to 4.0 min (both of those: bands at 70 k-points) on 16 vCPUs (Intel Xeon), summing to 15 min.", "BoltzTraP2, band interpolation and Boltzmann transport, 3 runs (12 atoms, 20 bands): from 25 s (333 irreducible k-points) to 34 s (429 irreducible k-points) on 4 vCPUs (Intel Xeon), summing to 84 s.", "BoltzTraP2, band interpolation and search for valleys (12 atoms, 20 bands, 154 irreducible k-points): 7 s on 4 vCPUs (Intel Xeon).", "Together these used 10 vCPU-hours."]}}